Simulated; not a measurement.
{"formula": "PbCoHBP2O9", "space_group": "P-1", "property": "electric field gradients and quadrupole couplings", "method": {"name": "r²SCAN+U (U = 2.3 eV on Co)", "program": "dft", "known_error": "In our tests on 74 crystals, none a known magnet or with a U, 83 quadrupole couplings lay typically 10% from the measured ones, but small ones can be far off, and in four salts with nearly degenerate d orbitals Fe's Mössbauer splittings were mostly 1.6 to 3 times too large."}, "notes": ["The gradients are for atoms at rest. Vzz is the tensor's principal value of largest size. A coupling is the size of eQVzz/h, for the isotope's tabulated quadrupole moment Q (Stone, IAEA, INDC(NDS)-0833, 2021). A site's number counts its element's sites in the structure's order.", "Spin–orbit coupling is left out, which can move the gradients at and beside Pb. In our tests it moved some heavy elements' by next to nothing, and Bi's in Bi₂Se₃ by over half.", "We haven't compared a gradient at Pb with measurement, so the known error doesn't cover it.", "The gradients are those of the magnetic state, whose order, uneven filling of the orbitals or slight distortion can give a site a gradient or an asymmetry that the structure's symmetry forbids. Where it makes a site's atoms differ, the largest is given. An NQR line leaves out the hyperfine field of that order, which would split it.", "Our tests had no ²H. Where water or a CH₃, NH₃ or NH₄ group turns, a measured coupling is an average, and can be far smaller.", "The remaining notes are on the crystal's structure and ground state.", "In our tests on oxides, the gap in r²SCAN with a U missed measured ones by 0.5 eV on average, and was about as often too wide as too narrow.", "r²SCAN+U can choose the wrong magnetic order, or give one to a crystal that really has none."], "caution": "Some of these results are doubtful; see the notes after them.", "structure": {"cell": {"a": 5.222, "b": 7.888, "c": 8.401, "alpha": 89.96, "beta": 79.36, "gamma": 87.75}, "sites": [["Pb", "2i", 0.2312, 0.3047, 0.0808], ["Co", "2i", 0.2311, 0.8016, 0.1977], ["H", "2i", 0.0227, 0.8332, 0.5006], ["B", "2i", 0.3749, 0.7457, 0.5452], ["P", "2i", 0.2723, 0.9352, 0.8191], ["P", "2i", 0.3066, 0.4306, 0.7044], ["O", "2i", 0.0115, 0.0302, 0.1998], ["O", "2i", 0.0595, 0.3734, 0.8144], ["O", "2i", 0.1994, 0.815, 0.4429], ["O", "2i", 0.2346, 0.6082, 0.6424], ["O", "2i", 0.2783, 0.7898, 0.942], ["O", "2i", 0.377, 0.3117, 0.554], ["O", "2i", 0.4003, 0.093, 0.8659], ["O", "2i", 0.444, 0.8716, 0.656], ["O", "2i", 0.4709, 0.5675, 0.2006]], "relaxed_in": "r²SCAN+U (U = 2.3 eV on Co)", "starting_structure": "a calculated one from the Materials Project"}, "values": {"sites": {"Pb": {"Vzz_1e21_V_per_m2": -7.83, "asymmetry": 0.9}, "Co": {"Vzz_1e21_V_per_m2": 9.2, "asymmetry": 0.31, "isotope": "59Co", "quadrupole_coupling_size_MHz": 93.4, "highest_NQR_line_MHz": 19.8}, "H": {"Vzz_1e21_V_per_m2": 4.23, "asymmetry": 0.11, "isotope": "2H", "quadrupole_coupling_size_MHz": 0.292, "highest_NQR_line_MHz": 0.227}, "B": {"Vzz_1e21_V_per_m2": 0.47, "asymmetry": 0.68, "Vzz_axis": "at 51° to its shortest bond (to O)", "isotope": "11B", "quadrupole_coupling_size_MHz": 0.466, "highest_NQR_line_MHz": 0.25}, "P1": {"Vzz_1e21_V_per_m2": 2.06, "asymmetry": 0.35}, "P2": {"Vzz_1e21_V_per_m2": 2.38, "asymmetry": 0.72}, "O1": {"Vzz_1e21_V_per_m2": 8.23, "asymmetry": 0.53, "isotope": "17O", "quadrupole_coupling_size_MHz": 5.09, "highest_NQR_line_MHz": 1.46}, "O2": {"Vzz_1e21_V_per_m2": 8.45, "asymmetry": 0.48, "isotope": "17O", "quadrupole_coupling_size_MHz": 5.23, "highest_NQR_line_MHz": 1.51}, "O3": {"Vzz_1e21_V_per_m2": -13.7, "asymmetry": 0.87, "isotope": "17O", "quadrupole_coupling_size_MHz": 8.49, "highest_NQR_line_MHz": 2.29}, "O4": {"Vzz_1e21_V_per_m2": 12.1, "asymmetry": 0.45, "isotope": "17O", "quadrupole_coupling_size_MHz": 7.48, "highest_NQR_line_MHz": 2.16}, "O5": {"Vzz_1e21_V_per_m2": 8.24, "asymmetry": 0.23, "isotope": "17O", "quadrupole_coupling_size_MHz": 5.1, "highest_NQR_line_MHz": 1.51}, "O6": {"Vzz_1e21_V_per_m2": 12.1, "asymmetry": 0.42, "isotope": "17O", "quadrupole_coupling_size_MHz": 7.47, "highest_NQR_line_MHz": 2.17}, "O7": {"Vzz_1e21_V_per_m2": 9.04, "asymmetry": 0.62, "isotope": "17O", "quadrupole_coupling_size_MHz": 5.6, "highest_NQR_line_MHz": 1.58}, "O8": {"Vzz_1e21_V_per_m2": 11.4, "asymmetry": 0.51, "isotope": "17O", "quadrupole_coupling_size_MHz": 7.06, "highest_NQR_line_MHz": 2.03}, "O9": {"Vzz_1e21_V_per_m2": 8.03, "asymmetry": 0.21, "isotope": "17O", "quadrupole_coupling_size_MHz": 4.97, "highest_NQR_line_MHz": 1.48}}}, "ground_state": {"method": "r²SCAN+U", "program": "dft", "energy_above_hull_meV_per_atom": 0, "magnetic_order": "antiferromagnetic"}, "notes_on_the_results": {"notes": ["By Löwdin's projections, B's p orbital along the axis of Vzz holds 0.56 electrons, and the two across it 0.58 each on average. These counts move charge from anions to cations, so they compare only between sites with like neighbours, and to about 0.03 electron. In our tests an imbalance of under 0.2 electron followed the gradient poorly.", "Where the asymmetry is near 1, Vzz's sign and axis say little.", "The remaining notes are on the crystal's structure and ground state.", "The electrons with a U may settle in several states, and this is the lowest that a search found in this cell."]}, "run_times": {"this_property": ["r²SCAN+U single point with electric field gradients (30 atoms, 112 k-points, spin-polarised): 56 s on 16 vCPUs (AMD EPYC).", "r²SCAN+U single point (30 atoms, 112 k-points, spin-polarised): 66 s on 16 vCPUs (AMD EPYC).", "Together these used 33 vCPU-minutes."]}}